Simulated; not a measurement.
{"formula": "NdCuS2", "space_group": "P2_1/c", "property": "point defect", "of": {"defect": "Mg on Cu's site"}, "method": {"name": "r²SCAN supercell at one k-point, searched from several starting structures in PBEsol, corrected for its size, and set against HSE06's band edges", "program": "VASP 6.6.1, with our DFT code for the band edges and the permittivity, and pydefect 0.10.1 for the correction"}, "notes": ["Charges from +1 to −1 were calculated, in a supercell of 48 atoms whose images lie 9.7 Å apart. There, at one mean-value k-point, away from Γ, VASP relaxed ten defect structures with PBEsol, and then, with r²SCAN, the best at each charge that the defect held. A relaxation stops, often at its first step in the second functional, once it is predicted to gain under 4 meV more in the first or 8 meV in the second, and that gain is counted. One that runs out of steps may have up to 50 meV left. The size correction (after Kumagai and Oba) uses a static permittivity of 16.0 to 19.3 by axis.", "Aligned by the mean electrostatic potential, HSE06's valence-band top lies 0.58 eV below r²SCAN's, and its conduction-band bottom 0.10 eV above r²SCAN's, whose gap is 1.39 eV with the supercell's settings. The 4f electrons of Nd are held in the core, so any band edge, level or trapping that they would bring is left out. Unless it is said below, a deep level stays put while those edges move, so its depth changes by that edge's shift.", "Only the nearest neighbours are listed, so longer bonds may be left out.", "The remaining notes are on the crystal's structure and ground state.", "Nd is calculated as trivalent, with its 4f electrons held in the core, so their moment and levels are left out. Its PAW file is pslibrary's, regenerated with an added f projector that was set by agreement with VASP.", "r²SCAN puts Cu's and Ag's filled d levels too high, so such a compound's gap is typically 0.6 to 1.1 eV too narrow, and can close."], "caution": "Some of these results are doubtful; see the notes after them.", "structure": {"cell": {"a": 6.522, "b": 7.19, "c": 6.863, "beta": 97.74}, "sites": [["Nd", "4e", 0.191, 0.0514, 0.3013], ["Cu", "4e", 0.4232, 0.6594, 0.4465], ["S", "4e", 0.0861, 0.7256, 0.4983], ["S", "4e", 0.4128, 0.1154, 0.7239]], "relaxed_in": "r²SCAN", "starting_structure": "a measured one from the Crystallography Open Database"}, "values": {"host_band_gap_eV": 2.07, "stable_charges": [1, 0], "transition_levels": [{"charges": "+1/0", "above_valence_band_eV": 2.05, "below_conduction_band_eV": 0.02, "kind": "shallow donor"}], "formation_energy_with_fermi_level_at_valence_band_top_eV": {"+1": 0.01, "0": 2.06}, "formation_energy_with_fermi_level_in_mid_gap_eV": 1.05, "growth_for_these_energies": {"favours_the_defect": "most", "chemical_potentials_from_elements_at_0_K_eV": {"Mg": -2.41, "Cu": 0.0}, "in_equilibrium_with": ["elemental Cu", "solid Nd₂S₃ from the Materials Project", "solid MgS from the Materials Project"]}}, "ground_state": {"method": "r²SCAN", "program": "our DFT code", "energy_above_hull_meV_per_atom": 0, "magnetic_order_without_4f_moments": "none"}, "notes_on_the_results": {"notes": ["The level (+1/0) is shallow: no deeper state of its electron was found by a search that began in PBEsol, and a hydrogen-like model with a calculated band mass of 0.45 free-electron masses binds it by roughly 0.019 eV.", "At a charge of +1, it has 4 S at 2.35 to 2.53 Å and 1 Cu at 2.79 Å, where Cu had 4 S at 2.32 to 2.49 Å and 1 Cu at 2.57 Å, and lies 0.3 Å off the site.", "At a charge of −1 the extra electrons spread widely from each of the search's usual starting structures that settled in PBEsol, whose conduction band lies too low. So four distorted starting structures were relaxed again at a k-point where that band lies 0.23 eV higher. None gave a settled structure with those electrons localised in the gap. A DX centre isn't ruled out.", "The remaining notes are on the crystal's structure and ground state.", "Learned potentials relaxed some other structures of this formula and put them higher, and DFT didn't calculate them, so one may still be lower."], "on_the_method": {"known_error": "Twenty donors' levels were 0.15 eV from measured ones on average, but the seven deeper than 0.1 eV were 0.4 off and the worst 1.4; formation energies were 0.5 eV off for Schottky and Frenkel pairs, nearly all in halides, and a like calculation of neutral oxygen vacancies was 0.8 eV off."}}, "run_times": {"this_property": ["Our DFT code, r²SCAN single point (16 atoms, 36 k-points): 8 s on 4 vCPUs (AMD EPYC 9R45).", "Our DFT code, HSE06 single point with band energies (16 atoms, 54 k-points, bands at 1 k-point): 3.1 min on 16 vCPUs (AMD EPYC).", "Our DFT code, r²SCAN single point with band energies (16 atoms, 60 k-points, bands at 4 k-points): 22 s on 4 vCPUs (AMD EPYC).", "Our DFT code, r²SCAN DFPT Γ-point phonons, permittivity and Born charges with their ground state (16 atoms, 90 k-points, 384-point k-mesh for the field's response in a reduced basis): 13 min on 16 vCPUs (AMD EPYC).", "pydefect, finite-size charge corrections, 9 runs: 3 to 4 s each on 4 vCPUs (AMD EPYC), summing to 31 s.", "Its runs, timed or not, include those on the perfect crystal, and any on an element, but not those behind its hull of competing phases."]}}